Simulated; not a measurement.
{"formula": "CoRh2Se4", "space_group": "C2/m", "property": "magnetic moments under pressure", "method": {"name": "r²SCAN, from cells of slightly less and more volume with the shape and atoms relaxed, at 0 K", "program": "dft", "known_error": "In our tests of r²SCAN on three strongly magnetic metals, the net moment's fall with pressure was within 12% of the measured one in two of them, but three times too small in YFe₂, and in 29 crystals whose d ln m/d ln V was 1 or more, another meta-GGA found no magnetic order in half, and typically differed by a factor of two in the rest."}, "notes": ["The remaining notes are on the crystal's structure and ground state.", "A real form can lie above another if it is made at high pressure or temperature. DFT can also misrank two forms, as r²SCAN puts rutile above anatase, and hcp Co above bcc.", "A non-collinear magnetic order, of which none was calculated, may be lower.", "r²SCAN can give a metal moments that are too large, or that the real one lacks, and can choose the wrong order."], "caution": "The crystal's structure or ground state is in some doubt; see the notes after the results.", "structure": {"cell": {"a": 12.608, "b": 3.728, "c": 6.479, "beta": 121.24}, "sites": [["Co", "2a", 0, 0, 0], ["Rh", "4i", 0.2553, 0, 0.265], ["Se", "4i", 0.1294, 0, 0.4578], ["Se", "4i", 0.3689, 0, 0.034]], "relaxed_in": "r²SCAN", "starting_structure": "a calculated one from the Materials Project"}, "values": {"log_moment_slope_with_log_volume": 0.54, "hydrostatic_bulk_modulus_GPa": 80.4}, "ground_state": {"method": "r²SCAN", "program": "dft", "energy_above_hull_meV_per_atom": 34, "magnetic_order": "antiferromagnetic"}, "notes_on_the_results": {"notes": ["With 2% less and more volume (steps of 0.02 in ln V), and the shape and atoms relaxed, in the same magnetic order, the pressure changes by +1.68 and −1.53 GPa, which is a bulk modulus of 80.4 GPa. Each 1% of volume changes a by 0.56%, b by 0.19% and c by 0.25%, and the angles too.", "The integral of the spin density's size, which is 0.38 μB per atom, changes by −1.18% when squeezed and by +0.98% when stretched, so d ln m/d ln V is 0.54.", "The remaining notes are on the crystal's structure and ground state.", "The crystal lies 34 meV per atom above another structure of this formula, one from our own calculations in space group Fd-3m.", "The ground state's bands, in r²SCAN, touch or overlap only slightly, and that functional can close a real gap."]}, "run_times": {"this_property": ["r²SCAN relaxation in a fixed cell, 9 runs (14 atoms, 175 k-points, spin-polarised): from 24 s (1 step) to 61 s (5 steps) on 16 vCPUs (AMD EPYC), summing to 6.0 min."]}}